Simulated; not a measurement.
{"material": "amorphous SiO₂/largely crystalline HfO₂ with an oxide layer of 50% C and 50% Ta", "family": "dipole layers between amorphous silica and largely crystalline hafnia", "design": {"dopant": "Ta", "codopant": "C", "share": 50}, "added_cations_1e14_per_cm2": {"C": 3.63, "Ta": 3.63}, "method": "Learned potentials made this structure. NEP89 quenched the two films, and PET-MAD relaxed them, and then, with every mass set to 25 u, melted the middle of the stack at 5000 K, held it at 3200 K for 4.5 ps, cooled it to 1400 K in 9 ps and then to 100 K, and relaxed it. r²SCAN at 500 eV (PAW, Γ point, dipole correction) then relaxed it for up to 12 steps, towards 0.12 eV/Å. Atoms tagged 0 stayed where the potentials put them, and those tagged 2 moved as one body. The undoped stacks' and crystalline oxides' values were calculated beforehand in the DFT code, with the same PAW files. A threshold shift is the vacuum step of a blank, which is the same stack with a layer of HfO₂, less this stack's. In trials with C alone, no chain of bonds joined the silica to the hafnia in 12 of 16 cells. The shift of such a cell is that of two separate faces with the oxide between them, and not of a bonded gate stack. About half of the carbon was free CO₂.", "check_against_measurements": "This method missed its check: for six elements, differences between mean shifts were 0.32 V off, where 0.25 was allowed and predicting no change gives 0.44. That supports a large change's direction, and not its size. The other quantities are unchecked.", "limits": "There is no silicon channel, gate metal or fixed charge, and the layer was put at the interface by hand. The potentials have no explicit long-range electrostatics. PET-MAD's energies favour large dipoles more than r²SCAN's do, so it probably exaggerates differences between layers. The slab's free faces can set its gap. The melt's height is fixed by an assumed volume for each oxide, which the added thickness mostly repeats.", "note": "This is one small glass. Its step scatters from glass to glass by 0.6 to 1.2 V, depending on the layer, so only the mean of many is a prediction. A state's shares are as the DFT code divides it among the atoms, and another division would give other shares.", "zero_of_the_shifts": "The blank only adds HfO₂ to HfO₂, which should shift nothing, yet its vacuum step lies 0.26 ± 0.05 V from that of the stack with no layer, for an unknown cause. So the zero of these shifts is unsure by about that much, and those from the blank were mostly more negative than the measured ones.", "threshold_shift_of_all_cells_V": {"mean": -0.28, "standard_error": 0.088, "cells": 122, "mean_from_the_stack_with_no_layer": -0.017}, "r2SCAN": {"vacuum_step_hafnia_less_silica_eV": -1.603, "slab_gap_eV": 3.9, "highest_filled_state_shares": {"O": 0.95, "Si": 0.0, "Hf": 0.01, "Ta": 0.01, "C": 0.03}, "lowest_empty_state_shares": {"O": 0.37, "Si": 0.0, "Hf": 0.2, "Ta": 0.43, "C": 0.0}, "threshold_shift_V": 0.053, "largest_force_left_eV_per_angstrom": 1.084, "dopants": {"C": {"effective_coordination_number": 2.18, "oxygen_bond_angstrom": 1.19, "share_of_its_oxygens_on_Si": 0.0, "share_of_its_oxygens_on_Hf": 0.11}, "Ta": {"effective_coordination_number": 4.98, "oxygen_bond_angstrom": 1.927, "share_of_its_oxygens_on_Si": 0.21, "share_of_its_oxygens_on_Hf": 0.63}}, "Si_O_Si_bridges": 46, "oxygens_on_one_Si": 4, "O_O_bonds": 0}, "structure_from_the_learned_potentials": {"cell_angstrom": [10.5, 10.5, 30.0], "elements": "O O Si O O O O O O O Si O O O Si Si O O Si Si O O Si Si O O Si O Si Si O Si Si Si Si Si O Si Si O Si O Si O O O O O Si O O O O O O Si O O O O O O O Si O O Si O O O O O Hf O O Hf O O O O O Hf Hf Hf O Hf O O O O Hf O O O Hf O O Hf Hf O O O O O O O Hf O O O Hf Hf Hf O O O O O O O O Hf O O O Hf Hf Hf O Hf O Hf O O Hf O O O O Hf Hf Hf O O O O O O O O Ta O C O Ta C O O C C O O O O O O Ta Ta O O", "tags": "01011101001011010000100101111100011100000000010100001111011111011111100021121221221111222221221111221121121221112112212122112112122221121122122111111111111111111111111111", "positions_angstrom": [[8.918, 8.432, 8.376], [3.427, 10.434, 12.345], [9.775, 1.052, 7.142], [7.569, 9.932, 10.001], [9.494, 8.583, 11.015], [5.595, 0.69, 11.1], [4.837, 8.443, 7.974], [1.322, 8.068, 20.39], [6.283, 1.078, 8.59], [0.777, 1.049, 6.555], [5.881, 7.204, 11.183], [5.702, 6.305, 5.545], [1.03, 9.869, 10.049], [4.911, 6.653, 9.978], [7.134, 6.383, 6.418], [2.314, 9.791, 13.339], [3.78, 4.45, 5.29], [2.109, 9.531, 5.43], [1.842, 8.138, 6.271], [5.511, 2.351, 7.944], [8.267, 2.087, 16.222], [2.535, 3.349, 7.244], [4.111, 5.93, 5.941], [8.383, 3.546, 10.539], [6.579, 3.515, 7.721], [9.773, 4.556, 15.78], [0.66, 0.936, 9.837], [4.528, 3.942, 11.62], [0.516, 8.948, 11.293], [8.339, 8.545, 9.899], [4.159, 5.885, 7.565], [8.142, 3.76, 7.443], [2.794, 3.078, 8.813], [0.434, 2.81, 12.212], [3.018, 4.454, 11.368], [2.023, 6.97, 12.814], [8.94, 2.442, 6.843], [2.239, 0.499, 6.128], [9.228, 8.556, 6.785], [8.087, 7.658, 6.016], [5.133, 6.892, 8.408], [8.111, 5.044, 6.418], [3.501, 2.99, 5.98], [4.367, 2.756, 9.013], [4.866, 2.257, 6.47], [0.293, 1.476, 11.304], [2.849, 6.98, 5.622], [7.148, 4.28, 11.277], [3.508, 9.333, 8.303], [3.264, 0.193, 7.409], [6.653, 6.576, 7.96], [2.259, 8.384, 7.84], [7.326, 7.412, 10.465], [1.865, 3.54, 12.034], [2.751, 8.226, 13.571], [4.516, 9.99, 11.237], [0.204, 7.961, 6.328], [2.608, 4.384, 9.78], [7.898, 1.992, 10.482], [5.87, 6.132, 12.391], [5.269, 8.621, 11.682], [1.336, 6.369, 17.265], [8.663, 4.085, 8.954], [6.854, 0.839, 10.084], [3.713, 9.757, 9.84], [2.988, 5.865, 12.171], [5.905, 4.475, 12.332], [1.869, 1.851, 9.294], [9.685, 3.691, 11.563], [9.102, 10.183, 6.533], [2.8, 1.732, 5.197], [9.939, 0.973, 8.762], [10.318, 8.048, 24.376], [5.276, 1.658, 17.094], [6.894, 0.094, 19.17], [6.818, 2.8, 24.379], [6.818, 1.31, 14.72], [1.571, 4.094, 24.75], [3.318, 1.325, 22.989], [1.084, 6.302, 13.982], [10.317, 9.3, 22.793], [3.318, 2.799, 24.376], [1.782, 1.244, 18.95], [1.742, 6.415, 19.28], [10.312, 5.71, 19.464], [8.318, 6.45, 19.373], [8.568, 1.655, 24.803], [3.318, 6.576, 22.991], [6.819, 6.575, 22.99], [8.567, 9.344, 24.751], [8.569, 5.463, 23.278], [8.538, 0.048, 21.164], [10.319, 6.578, 22.987], [1.567, 1.653, 24.801], [10.372, 9.434, 20.7], [6.641, 5.14, 19.327], [8.825, 9.499, 17.127], [10.222, 4.028, 20.588], [3.318, 8.049, 24.378], [5.068, 1.653, 24.802], [1.691, 0.013, 21.105], [8.812, 8.176, 20.36], [10.318, 1.326, 22.99], [1.983, 4.073, 15.613], [3.442, 8.717, 16.436], [5.069, 6.903, 24.803], [5.029, 6.542, 19.68], [6.817, 9.299, 22.794], [10.317, 4.05, 22.796], [3.404, 5.193, 19.232], [3.358, 9.187, 20.622], [6.794, 9.176, 20.622], [6.82, 8.048, 24.378], [1.56, 1.701, 16.972], [9.427, 3.186, 18.74], [5.064, 4.094, 24.751], [8.565, 4.095, 24.753], [5.078, 5.161, 21.214], [6.818, 1.326, 22.991], [5.072, 10.46, 21.037], [8.571, 6.903, 24.803], [5.068, 0.213, 23.278], [6.636, 7.701, 19.167], [1.629, 5.169, 21.111], [3.318, 4.049, 22.793], [3.244, 3.772, 20.638], [5.138, 1.348, 19.058], [1.567, 0.214, 23.275], [5.049, 7.954, 21.094], [5.068, 5.464, 23.278], [5.068, 9.343, 24.751], [8.567, 0.214, 23.278], [6.818, 4.048, 22.795], [9.946, 8.313, 15.481], [8.493, 1.382, 19.513], [1.566, 9.344, 24.749], [6.871, 2.634, 19.081], [8.449, 5.93, 17.533], [3.318, 9.298, 22.793], [10.318, 2.799, 24.379], [8.356, 4.0, 17.112], [1.567, 5.464, 23.278], [1.567, 6.903, 24.803], [10.326, 0.417, 19.254], [8.406, 5.224, 21.12], [2.203, 0.24, 14.639], [0.599, 2.432, 13.817], [1.475, 9.386, 17.458], [3.408, 2.49, 19.064], [1.268, 7.529, 11.488], [6.746, 3.796, 20.704], [3.436, 7.705, 19.147], [2.472, 9.052, 16.945], [6.444, 4.06, 16.458], [5.668, 2.672, 15.479], [8.09, 1.266, 15.192], [1.31, 2.748, 20.323], [3.41, 10.491, 19.035], [5.872, 7.052, 15.227], [9.371, 8.934, 16.273], [8.454, 2.729, 21.046], [8.923, 0.551, 14.709], [5.145, 2.714, 20.838], [6.841, 7.635, 14.976], [0.833, 9.739, 12.675], [6.005, 3.771, 13.779], [1.973, 2.087, 15.182], [0.854, 5.479, 15.682], [4.905, 6.474, 15.504], [3.81, 2.424, 14.952]]}, "structure_after_r2SCAN": {"cell_angstrom": [10.5, 10.5, 30.0], "elements": "O O Si O O O O O O O Si O O O Si Si O O Si Si O O Si Si O O Si O Si Si O Si Si Si Si Si O Si Si O Si O Si O O O O O Si O O O O O O Si O O O O O O O Si O O Si O O O O O Hf O O Hf O O O O O Hf Hf Hf O Hf O O O O Hf O O O Hf O O Hf Hf O O O O O O O Hf O O O Hf Hf Hf O O O O O O O O Hf O O O Hf Hf Hf O Hf O Hf O O Hf O O O O Hf Hf Hf O O O O O O O O Ta O C O Ta C O O C C O O O O O O Ta Ta O O", "tags": "01011101001011010000100101111100011100000000010100001111011111011111100021121221221111222221221111221121121221112112212122112112122221121122122111111111111111111111111111", "positions_angstrom": [[8.918, 8.432, 8.376], [3.393, 10.475, 12.304], [9.775, 1.052, 7.142], [7.628, 9.962, 10.023], [9.529, 8.508, 10.961], [5.599, 0.677, 11.101], [4.837, 8.443, 7.974], [0.887, 8.721, 19.919], [6.283, 1.078, 8.59], [0.777, 1.049, 6.555], [5.848, 7.226, 11.178], [5.702, 6.305, 5.545], [1.042, 9.914, 9.964], [4.894, 6.662, 9.975], [7.134, 6.383, 6.418], [2.242, 9.851, 13.257], [3.78, 4.45, 5.29], [2.109, 9.531, 5.43], [1.842, 8.138, 6.271], [5.511, 2.351, 7.944], [8.041, 2.169, 16.751], [2.535, 3.349, 7.244], [4.111, 5.93, 5.941], [8.304, 3.576, 10.482], [6.579, 3.515, 7.721], [9.427, 4.758, 15.322], [0.658, 0.972, 9.807], [4.422, 3.945, 11.541], [0.538, 8.952, 11.157], [8.337, 8.546, 9.889], [4.159, 5.885, 7.565], [8.142, 3.76, 7.443], [2.794, 3.078, 8.813], [0.293, 2.88, 12.122], [2.926, 4.477, 11.337], [2.009, 7.058, 12.652], [8.94, 2.442, 6.843], [2.239, 0.499, 6.128], [9.228, 8.556, 6.785], [8.087, 7.658, 6.016], [5.133, 6.892, 8.408], [8.111, 5.044, 6.418], [3.501, 2.99, 5.98], [4.367, 2.756, 9.013], [4.866, 2.257, 6.47], [0.231, 1.531, 11.245], [2.849, 6.98, 5.622], [7.02, 4.338, 11.069], [3.508, 9.333, 8.303], [3.264, 0.193, 7.409], [6.653, 6.576, 7.96], [2.259, 8.384, 7.84], [7.294, 7.451, 10.47], [1.733, 3.61, 12.018], [2.682, 8.281, 13.516], [4.497, 10.0, 11.229], [0.204, 7.961, 6.328], [2.533, 4.388, 9.752], [7.865, 2.014, 10.492], [5.828, 6.122, 12.358], [5.223, 8.626, 11.701], [0.972, 6.617, 16.843], [8.663, 4.085, 8.954], [6.853, 0.84, 10.084], [3.71, 9.762, 9.834], [2.966, 5.884, 12.144], [5.827, 4.482, 12.166], [1.895, 1.845, 9.294], [9.572, 3.775, 11.51], [9.102, 10.183, 6.533], [2.8, 1.732, 5.197], [9.939, 0.973, 8.762], [9.869, 8.742, 23.902], [4.801, 2.003, 16.821], [6.477, 0.668, 18.716], [6.369, 3.494, 23.905], [6.838, 1.48, 14.974], [1.122, 4.787, 24.276], [2.869, 2.019, 22.515], [0.853, 6.451, 13.627], [9.867, 9.993, 22.319], [2.869, 3.493, 23.903], [1.348, 1.825, 18.703], [1.322, 7.014, 18.827], [9.862, 6.415, 19.028], [7.886, 7.09, 18.849], [8.119, 2.348, 24.329], [2.869, 7.27, 22.517], [6.37, 7.269, 22.516], [8.117, 10.037, 24.277], [8.119, 6.156, 22.804], [8.099, 0.705, 20.687], [9.87, 7.271, 22.513], [1.118, 2.346, 24.327], [9.884, 10.027, 20.241], [6.216, 5.762, 18.85], [8.827, 8.873, 17.295], [9.778, 4.703, 20.142], [2.869, 8.743, 23.904], [4.618, 2.347, 24.328], [1.225, 0.672, 20.642], [8.317, 8.766, 20.022], [9.868, 2.02, 22.516], [1.694, 4.264, 15.309], [3.509, 9.279, 16.161], [4.62, 7.597, 24.329], [4.612, 7.163, 19.193], [6.368, 9.992, 22.32], [9.868, 4.744, 22.322], [2.991, 5.791, 18.756], [2.891, 9.763, 20.181], [6.389, 9.781, 20.162], [6.37, 8.742, 23.904], [1.254, 1.986, 16.69], [9.083, 3.857, 18.354], [4.615, 4.787, 24.277], [8.115, 4.789, 24.279], [4.636, 5.844, 20.747], [6.369, 2.02, 22.517], [4.635, 11.13, 20.584], [8.121, 7.596, 24.329], [4.619, 0.906, 22.804], [6.218, 8.321, 18.668], [1.208, 5.866, 20.636], [2.869, 4.743, 22.319], [2.83, 4.429, 20.199], [4.694, 1.909, 18.824], [1.118, 0.907, 22.801], [4.632, 8.61, 20.596], [4.619, 6.157, 22.804], [4.618, 10.037, 24.277], [8.117, 0.908, 22.804], [6.368, 4.742, 22.321], [9.546, 8.05, 15.241], [8.071, 1.988, 18.965], [1.117, 10.037, 24.275], [6.399, 3.227, 18.698], [8.011, 6.345, 17.037], [2.869, 9.991, 22.32], [9.869, 3.493, 23.905], [8.019, 4.455, 16.705], [1.118, 6.157, 22.804], [1.118, 7.596, 24.329], [9.891, 0.974, 18.794], [7.949, 5.906, 20.638], [2.033, 0.373, 14.482], [0.3, 2.49, 13.705], [1.326, 9.513, 16.866], [2.983, 3.056, 18.724], [1.43, 7.618, 11.253], [6.338, 4.443, 20.253], [2.989, 8.287, 18.722], [2.429, 9.41, 16.522], [6.153, 4.248, 16.045], [5.411, 2.782, 15.202], [7.922, 1.279, 15.743], [0.878, 3.428, 19.96], [2.95, 11.048, 18.645], [5.434, 7.335, 15.239], [9.158, 8.475, 16.24], [8.044, 3.397, 20.564], [8.736, 0.403, 15.534], [4.712, 3.385, 20.474], [6.314, 7.992, 14.868], [0.78, 9.722, 12.561], [6.014, 3.664, 13.519], [1.78, 2.25, 14.939], [0.551, 5.655, 15.312], [4.551, 6.688, 15.636], [3.583, 2.632, 14.524]]}, "run_times": ["melt and quench of 2 cells with the learned potential PET-MAD, 64 runs (170 atoms): 2,721 to 7,234 s each on 4 vCPUs (AMD EPYC, Intel Xeon).", "r²SCAN relaxation, 125 runs (170 atoms): 143 to 1,451 s each on 16 vCPUs (AMD EPYC, Intel Xeon).", "HSE06 single point, 4 runs (170 atoms): 526 to 774 s each on 16 vCPUs (AMD EPYC, Intel Xeon)."]}